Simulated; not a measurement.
{"formula": "Zr5TaFe4", "space_group": "P4/mmm", "property": "electric field gradients and quadrupole couplings", "method": {"name": "r²SCAN", "program": "dft", "known_error": "In our tests on 74 crystals, none a known magnet or with a U, 83 quadrupole couplings lay typically 10% from the measured ones, but small ones can be far off, and in four salts with nearly degenerate d orbitals Fe's Mössbauer splittings were mostly 1.6 to 3 times too large."}, "notes": ["The gradients are for atoms at rest. Vzz is the tensor's principal value of largest size. A coupling is the size of eQVzz/h, for the isotope's tabulated quadrupole moment Q (Stone, IAEA, INDC(NDS)-0833, 2021). A site's number counts its element's sites in the structure's order.", "Spin–orbit coupling is left out, which can move the gradients at and beside Ta. In our tests it moved some heavy elements' by next to nothing, and Bi's in Bi₂Se₃ by over half.", "The gradients are those of the magnetic state, whose order, uneven filling of the orbitals or slight distortion can give a site a gradient or an asymmetry that the structure's symmetry forbids. Where it makes a site's atoms differ, the largest is given. An NQR line leaves out the hyperfine field of that order, which would split it.", "The remaining notes are on the crystal's structure and ground state.", "r²SCAN puts the magnetic metals Cr, Fe and Co too low in energy beside many of their compounds, so one that has been made can seem unstable, most of all where that element is among its competing phases.", "r²SCAN can give a metal moments that are too large, or that the real one lacks, and can choose the wrong order."], "caution": "Some of these results are doubtful; see the notes after them.", "structure": {"cell": {"a": 3.209, "c": 16.589}, "sites": [["Zr", "1a", 0, 0, 0], ["Zr", "2g", 0, 0, 0.1898], ["Zr", "2g", 0, 0, 0.3799], ["Ta", "1d", 0.5, 0.5, 0.5], ["Fe", "2h", 0.5, 0.5, 0.0952], ["Fe", "2h", 0.5, 0.5, 0.2859]], "relaxed_in": "r²SCAN", "starting_structure": "a guess, made by putting other elements into a known structure and scaling its cell"}, "values": {"sites": {"Zr1": {"Vzz_1e21_V_per_m2": 1.24, "asymmetry": 0.0, "isotope": "91Zr", "quadrupole_coupling_size_MHz": 5.27, "highest_NQR_line_MHz": 1.58}, "Zr2": {"Vzz_1e21_V_per_m2": 1.75, "asymmetry": 0.0, "isotope": "91Zr", "quadrupole_coupling_size_MHz": 7.44, "highest_NQR_line_MHz": 2.23}, "Zr3": {"Vzz_1e21_V_per_m2": null}, "Ta": {"Vzz_1e21_V_per_m2": 8.97, "asymmetry": 0.0, "Vzz_axis": "along c", "isotope": "181Ta", "quadrupole_coupling_size_MHz": 688, "highest_NQR_line_MHz": 147}, "Fe1": {"Vzz_1e21_V_per_m2": -0.8, "asymmetry": 0.0}, "Fe2": {"Vzz_1e21_V_per_m2": -0.77, "asymmetry": 0.0}}}, "ground_state": {"method": "r²SCAN", "program": "dft", "energy_above_hull_meV_per_atom": 136, "magnetic_order": "antiferromagnetic"}, "notes_on_the_results": {"notes": ["In 10²¹ V/m², Vzz comes out as +0.16 (asymmetry 0.00) at Zr3. That isn't given as a value, since it changes much with the k-points.", "By Löwdin's projections, Ta's d orbitals hold 4.08 electrons, and dxy + dx²−y² − (dxz + dyz)/2 − dz² is −0.10, with z along the axis of Vzz. These counts move charge from anions to cations, so they compare only between sites with like neighbours, and to about 0.03 electron. A positive imbalance makes Vzz more positive, but uneven p orbitals, which aren't counted, often outweigh it.", "At Zr1, Zr2, Fe1 and Fe2, a coarser mesh of k-points may change the gradient by up to a quarter, or by 0.04 × 10²¹ V/m² where it is small."]}, "run_times": {"this_property": ["r²SCAN single point with electric field gradients, 2 runs (20 atoms, spin-polarised): 94 s (242 k-points) and 3.2 min (578 k-points) on 16 vCPUs (AMD EPYC).", "r²SCAN single point (20 atoms, 242 k-points, spin-polarised): 1.8 min on 16 vCPUs (AMD EPYC).", "Together these used 1.8 vCPU-hours."]}}